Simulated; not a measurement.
{"formula": "LiBiPd2O4", "space_group": "P4/nmm", "property": "infrared spectrum", "method": {"name": "r²SCAN, from the harmonic vibrations at Γ and the Born charges", "program": "dft", "known_error": "In our tests of r²SCAN on 200 measured infrared and Raman lines of 41 crystals, half of the frequencies were within 1.6% and nine in ten within 7%, soft ones worst, but no intensity was compared with a measurement."}, "notes": ["By symmetry, the optical modes are 3A1g + 3B1g + B2g + 5Eg, seen in Raman spectra alone; 5A2u + 7Eu, seen in infrared spectra alone; and 2A1u + A2g + 3B1u + 3B2u, seen in neither.", "Only a few kinds of bond are examined in naming a mode's motion, so it may also stretch others.", "The lines are at their harmonic, transverse frequencies. Stability away from Γ wasn't calculated. Intensities are areas, averaged over directions and for a mole of the formula as it's written. A relative one has the largest as 100, and is null where symmetry forbids the line. Brackets give the direction of the field that is absorbed. Only the main shares of the kinetic energy are given.", "The values leave out spin–orbit coupling."], "caution": "The crystal's structure or ground state is in some doubt; see the notes after the results.", "values": {"infrared_active_lines": 12, "strongest_line_cm-1": 554, "its_intensity_km_per_mol": 1541, "total_intensity_km_per_mol": 3861, "highest_polar_longitudinal_frequency_cm-1": 600, "lines": [{"frequency_cm-1": 96, "symmetry": "Eg", "relative_intensity": null, "raman_active": true, "kinetic_energy": "Bi 94%"}, {"frequency_cm-1": 98, "symmetry": "Eu (⊥ c)", "relative_intensity": 9, "raman_active": false, "kinetic_energy": "Pd 56%, Bi 37%"}, {"frequency_cm-1": 110, "symmetry": "A1u", "relative_intensity": null, "raman_active": false, "kinetic_energy": "Pd 84%, O 16%"}, {"frequency_cm-1": 118, "symmetry": "A1g", "relative_intensity": null, "raman_active": true, "kinetic_energy": "Bi 98%"}, {"frequency_cm-1": 122, "symmetry": "B1u", "relative_intensity": null, "raman_active": false, "kinetic_energy": "Pd 99%"}, {"frequency_cm-1": 126, "symmetry": "A2u (∥ c)", "relative_intensity": 10, "raman_active": false, "kinetic_energy": "Pd 53%, Bi 43%"}, {"frequency_cm-1": 156, "symmetry": "Eu (⊥ c)", "relative_intensity": 2, "raman_active": false, "kinetic_energy": "Pd 78%"}, {"frequency_cm-1": 194, "symmetry": "B2u", "relative_intensity": null, "raman_active": false, "kinetic_energy": "Pd 84%, O 16%"}, {"frequency_cm-1": 206, "symmetry": "B1u", "relative_intensity": null, "raman_active": false, "kinetic_energy": "Pd 91%"}, {"frequency_cm-1": 225, "symmetry": "Eu (⊥ c)", "relative_intensity": 0, "raman_active": false, "kinetic_energy": "Pd 79%"}, {"frequency_cm-1": 230, "symmetry": "A2u (∥ c)", "relative_intensity": 0, "raman_active": false, "kinetic_energy": "Pd 75%"}, {"frequency_cm-1": 277, "symmetry": "B1g", "relative_intensity": null, "raman_active": true, "kinetic_energy": "O 71%, Li 29%"}, {"frequency_cm-1": 341, "symmetry": "Eg", "relative_intensity": null, "raman_active": true, "kinetic_energy": "O 70%, Li 26%"}, {"frequency_cm-1": 374, "symmetry": "A2u (∥ c)", "relative_intensity": 6, "raman_active": false, "kinetic_energy": "Li 62%, O 24%"}, {"frequency_cm-1": 393, "symmetry": "B1g", "relative_intensity": null, "raman_active": true, "kinetic_energy": "O 87%"}, {"frequency_cm-1": 396, "symmetry": "Eu (⊥ c)", "relative_intensity": 1, "raman_active": false, "kinetic_energy": "Li 44%, O 40%"}, {"frequency_cm-1": 424, "symmetry": "Eg", "relative_intensity": null, "raman_active": true, "kinetic_energy": "O 97%"}, {"frequency_cm-1": 452, "symmetry": "A1g", "relative_intensity": null, "raman_active": true, "kinetic_energy": "O 100%"}, {"frequency_cm-1": 455, "symmetry": "B2u", "relative_intensity": null, "raman_active": false, "kinetic_energy": "O 96%"}, {"frequency_cm-1": 469, "symmetry": "Eu (⊥ c)", "relative_intensity": 40, "raman_active": false, "kinetic_energy": "O 81%"}, {"frequency_cm-1": 478, "symmetry": "B1g", "relative_intensity": null, "raman_active": true, "kinetic_energy": "Li 57%, O 43%", "motion": "stretches Li–O"}, {"frequency_cm-1": 494, "symmetry": "Eg", "relative_intensity": null, "raman_active": true, "kinetic_energy": "Li 64%, O 36%", "motion": "stretches Li–O"}, {"frequency_cm-1": 508, "symmetry": "B2u", "relative_intensity": null, "raman_active": false, "kinetic_energy": "O 89%", "motion": "stretches Pd–O"}, {"frequency_cm-1": 510, "symmetry": "A1g", "relative_intensity": null, "raman_active": true, "kinetic_energy": "O 99%"}, {"frequency_cm-1": 518, "symmetry": "Eu (⊥ c)", "relative_intensity": 17, "raman_active": false, "kinetic_energy": "O 54%, Li 44%", "motion": "stretches Li–O"}, {"frequency_cm-1": 521, "symmetry": "A2u (∥ c)", "relative_intensity": 54, "raman_active": false, "kinetic_energy": "O 69%, Li 20%", "motion": "stretches Li–O and Pd–O"}, {"frequency_cm-1": 523, "symmetry": "A2g", "relative_intensity": null, "raman_active": false, "kinetic_energy": "O 100%", "motion": "stretches Pd–O"}, {"frequency_cm-1": 534, "symmetry": "A2u (∥ c)", "relative_intensity": 11, "raman_active": false, "kinetic_energy": "O 83%"}, {"frequency_cm-1": 550, "symmetry": "B1u", "relative_intensity": null, "raman_active": false, "kinetic_energy": "O 90%", "motion": "stretches Pd–O"}, {"frequency_cm-1": 554, "symmetry": "Eu (⊥ c)", "relative_intensity": 100, "raman_active": false, "kinetic_energy": "O 85%", "motion": "stretches Pd–O"}, {"frequency_cm-1": 558, "symmetry": "Eg", "relative_intensity": null, "raman_active": true, "kinetic_energy": "O 92%", "motion": "stretches Pd–O"}, {"frequency_cm-1": 568, "symmetry": "A1u", "relative_intensity": null, "raman_active": false, "kinetic_energy": "O 84%, Pd 16%", "motion": "stretches Pd–O"}, {"frequency_cm-1": 585, "symmetry": "B2g", "relative_intensity": null, "raman_active": true, "kinetic_energy": "O 100%", "motion": "stretches Pd–O"}]}, "structure": {"origin_choice": 2, "cell": {"a": 6.906, "c": 4.364}, "sites": [["Li", "2a", 0.75, 0.25, 0], ["Bi", "2c", 0.25, 0.25, -0.0103], ["Pd", "4e", 0, 0, 0.5], ["O", "8i", 0.25, 0.5239, 0.2622]], "relaxed_in": "r²SCAN", "starting_structure": "a measured one from the Crystallography Open Database"}, "ground_state": {"method": "r²SCAN", "program": "dft", "energy_above_hull_meV_per_atom": 0, "magnetic_order": "none"}, "notes_on_the_results": {"notes": ["The Born charges, as means over directions and each element's atoms, are 1.12 for Li, 4.28 for Bi, 1.04 for Pd and −1.87 for O. A line's dipole needn't follow from the mean Born charges, since their principal values run from 3.74 to 5.35 for Bi, from −1.26 to 3.32 for Pd and from −2.31 to −1.05 for O.", "The remaining notes are on the crystal's structure and ground state.", "In our tests on compounds of Rh, Ir, Pd, Pt or Au with oxygen or a halogen, so narrow a gap in r²SCAN was typically 45 to 65% narrower than HSE06's, which may itself be too wide."]}, "run_times": {"this_property": ["r²SCAN DFPT Γ-point phonons, permittivity and Born charges with their ground state (16 atoms, 175 k-points, further k-points of its own for the field's response): 76 s on 16 vCPUs (AMD EPYC)."]}}